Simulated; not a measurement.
{"formula": "Zr5In3", "space_group": "Cmmm", "property": "orbital make-up of the electronic states", "method": {"name": "r²SCAN, with Löwdin's projections of the states", "program": "our DFT code", "known_error": "In our tests on 61 crystals, our DFT code and VASP agreed within 0.05 eV on a centre and 1 point on a share nine times in ten, but another choice of orbitals often changes a share by 10 to 60% of itself, and typically moves a centre by 0.1 eV, or by 0.3 for an early metal's d and 0.7 for a metal's p."}, "notes": ["Our DFT code projects the states on free atoms' orbitals, made orthogonal by Löwdin's method, and our own script averages over energy, so counts and shares are approximate.", "A shell's centre is the mean energy of the middle 80% of its filled states, over all its element's atoms, and its marks are the means around their 10% and 90% points. Its count includes its share of the bonds, so a formally empty shell has one too.", "Energies are from the Fermi level, and states are counted down to −17 eV. A shell may have gaps between its marks, so its centre is a mean and needn't be a level. Weight in a distant band can pull a mark far out, and the centre too.", "Densities of states are of both spins, and are converged to about 5%, except beside narrow peaks and in dips. Those at the Fermi level are averaged over about 0.1 eV, so beside a steep edge they take in its tail.", "The rest of the states lies in shells that aren't named, such as most elements' outer s, or in no orbital, as between the atoms. Most metals' empty p shells aren't projected on, so their neighbours' counts and shares take in part of that weight.", "These states are calculated without spin–orbit coupling, which would split In 5p."], "caution": "The crystal's structure or ground state is in some doubt; see the notes after the results.", "structure": {"cell": {"a": 8.919, "b": 8.935, "c": 4.471}, "sites": [["Zr", "2a", 0, 0, 0], ["Zr", "4e", 0.25, 0.25, 0], ["Zr", "4j", 0, 0.2407, 0.5], ["In", "2b", 0.5, 0, 0], ["In", "4h", 0.2497, 0, 0.5]], "relaxed_in": "r²SCAN", "starting_structure": "a calculated one from the Alexandria database"}, "values": {"filled_shells": {"Zr 4d": {"electrons_per_atom": 3.1, "centre_eV": -1.46, "lower_mark_eV": -4.0, "upper_mark_eV": -0.3}, "In 5s": {"electrons_per_atom": 1.1, "centre_eV": -6.14, "lower_mark_eV": -7.9, "upper_mark_eV": -3.2}, "In 5p": {"electrons_per_atom": 2.3, "centre_eV": -2.55, "lower_mark_eV": -5.7, "upper_mark_eV": -0.8}}, "states_at_the_fermi_level_per_eV_per_atom": 0.76, "mean_states_per_eV_per_atom_in_ranges_from_the_fermi_level": {"−1.5 to 0 eV": 0.94, "−0.3 to 0 eV": 0.8, "0 to 0.3 eV": 1.03, "0 to 1.5 eV": 0.71}, "shares_at_the_fermi_level_percent": {"Zr 4d": 81, "In 5p": 12, "In 5s": 1, "the rest": 6}, "states_at_the_fermi_level_per_eV_per_atom_of_its_element": {"Zr 4d": 0.99, "In 5s": 0.018, "In 5p": 0.24}}, "ground_state": {"method": "r²SCAN", "program": "our DFT code", "energy_above_hull_meV_per_atom": 58, "magnetic_order": "none"}, "notes_on_the_results": {"notes": ["Within 1.5 eV of the Fermi level the density of states, per eV and atom and averaged over about 0.1 eV, is highest (1.32) at +0.30 eV. It stays above half of that from −1.43 to +0.47 eV. Within 1.5 eV of the Fermi level it is lowest (0.39) at +1.15 eV.", "The remaining notes are on the crystal's structure and ground state.", "The crystal lies 58 meV per atom above another structure of this formula, one built by analogy with a form of Zr₅Al₃, in space group I4/mcm."]}, "run_times": {"this_property": ["Our DFT code, r²SCAN single point with density of states (8 atoms, 288 k-points, 1,815-point k-mesh for the density of states): 24 s on 16 vCPUs (AMD EPYC)."]}}